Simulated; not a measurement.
{"formula": "Sm2Te5", "space_group": "Cmcm", "property": "Bader charges", "method": {"name": "r²SCAN+rVV10, with Bader's analysis of the density", "program": "our DFT code", "known_error": "In our tests on ten compounds of lanthanides with 4f in the core, our DFT code's charge on the lanthanide was 0.03 to 0.08 e higher than VASP's, and no other element's differed by more."}, "notes": ["Sites are numbered by element in the order of the structure's list, and are given only where an element's atoms differ by 0.05 e or more.", "A Bader charge is not an oxidation state: in a salt it's usually smaller, and in an alloy it also counts how the atoms share the space.", "Our own script averages the atoms' charges, and gives any maximum of the density on a bond between two like atoms of a non-metal or metalloid to those atoms.", "Electrons between the atoms, as in an electride, count as an atom's unless the density has a maximum there.", "The values leave out spin–orbit coupling.", "The remaining notes are on the crystal's structure and ground state.", "Sm is calculated as trivalent, with its 4f electrons held in the core, so their moment and levels are left out. Its PAW file is pslibrary's, regenerated with an added f projector that was set by agreement with VASP.", "The ground state's values with spin–orbit coupling are our DFT code's without it, plus the changes that VASP finds in r²SCAN, since our DFT code can't add it with our PAW files that hold 4f electrons in the core."], "values": {"mean_charges_e": {"Sm": 1.71, "Te": -0.68}, "charges_of_unlike_sites_e": {"Te1": -1.14, "Te2": -1.15, "Te3": -0.31, "Te4": -0.53, "Te5": -0.31}, "mean_basin_volumes_Å3": {"Sm": 19.3, "Te": 34.7}}, "structure": {"cell": {"a": 4.41, "b": 44.126, "c": 4.364}, "sites": [["Sm", "4c", 0, 0.0989, 0.25], ["Sm", "4c", 0, 0.3069, 0.25], ["Te", "4c", 0, 0.1733, 0.25], ["Te", "4c", 0, 0.3793, 0.25], ["Te", "4c", 0, 0.5426, 0.25], ["Te", "4c", 0, 0.7501, 0.25], ["Te", "4c", 0, 0.9576, 0.25]], "relaxed_in": "r²SCAN+rVV10", "starting_structure": "a calculated one from the Materials Project"}, "ground_state": {"method": "r²SCAN+rVV10", "program": "our DFT code", "energy_above_hull_meV_per_atom": 1, "magnetic_order_without_4f_moments": "none"}, "run_times": {"this_property": ["Our DFT code, r²SCAN+rVV10 single point with Bader charges (14 atoms, 495 k-points): 39 s on 16 vCPUs (AMD EPYC)."]}}